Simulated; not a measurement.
{"formula": "AgVO2(SeO3)", "space_group": "Pbcm", "property": "spin–orbit splittings at the band edges", "method": {"name": "r²SCAN with spin–orbit coupling", "program": "dft", "known_error": "In our tests on 11 semiconductors with no atom heavier than tellurium, r²SCAN's split-off energies were typically 5% under the measured ones (in Carrier and Wei, arXiv:cond-mat/0403409), while its gaps are usually too narrow, and its spin splittings have had only one test against measurement (Sakano et al., arXiv:1205.3005)."}, "notes": ["The bands, and so the gap, were made self-consistent with spin–orbit coupling, with no atom moved.", "The crystal has an inversion, which with time reversal keeps every level twofold, so no band's spins are split.", "Coordinates of k are in the reciprocal axes of the conventional cell.", "The remaining notes are on the crystal's structure and ground state.", "r²SCAN puts Cu's and Ag's filled d levels too high, so such a compound's gap is typically 0.8 to 1.5 eV too narrow, and can close."], "structure": {"cell": {"a": 4.145, "b": 20.187, "c": 5.22}, "sites": [["Ag", "4d", 0.1274, 0.0171, 0.25], ["V", "4d", 0.0517, 0.6927, 0.25], ["Se", "4d", 0.3077, 0.3791, 0.25], ["O", "4c", 0.0403, 0.25, 0], ["O", "4d", 0.3882, 0.4607, 0.25], ["O", "4d", 0.4358, 0.6876, 0.25], ["O", "8e", 0.0384, 0.1196, 0.0046]], "relaxed_in": "r²SCAN", "starting_structure": "a calculated one from the Materials Project"}, "values": {"r²SCAN_gap_without_the_coupling_eV": 0.75, "r²SCAN_gap_with_the_coupling_eV": 0.72, "valence_top_at": "near k = (0, 0, 0.17)", "conduction_bottom_at": "Γ", "valence_spin_splitting_meV": 0, "valence_spin_splitting_coefficient_α_eV_Å": 0, "conduction_spin_splitting_meV": 0, "conduction_spin_splitting_coefficient_α_eV_Å": 0}, "ground_state": {"method": "r²SCAN", "program": "dft", "energy_above_hull_meV_per_atom": 0, "magnetic_order": "none"}, "notes_on_the_results": {"notes": ["Without the coupling, neither edge is a threefold level that lies clear of the other bands, so no split-off energy is given."]}, "run_times": {"this_property": ["r²SCAN+SOC single point with band energies (32 atoms, 32 k-points, with a search for the band edges over many further k-points): 28 s on 16 vCPUs (AMD EPYC)."]}}